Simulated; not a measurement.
{"formula": "Cs2AgAuCl6", "space_group": "I4/mmm", "property": "phonon spectrum", "method": {"name": "harmonic phonons by finite displacements in r²SCAN+rVV10", "program": "The DFT code for the forces and phonopy 4.13 for the interpolation, with our own scripts for the force constants and sums", "known_error": "In our tests of r²SCAN on insulators without moments, the highest optical frequency at Γ, without any longitudinal shift, was typically 1.3% from the measured one (91 crystals) and the entropy at 298 K 1.2% (62), with nine in ten within about 6 and 4%, but one soft polar mode was 30% too low."}, "notes": ["The force constants are from frozen waves at 4 distinct wavevectors, on a superlattice that is at least 14 Å across.", "The LO–TO splitting is from Born charges and ε∞ found by perturbation theory with r²SCAN.", "The optical frequencies at Γ are without the shift of the longitudinal modes.", "The sums over the modes are given whether or not the crystal survives to each temperature, and leave out anharmonicity and thermal expansion.", "An instability between the calculated wavevectors could be missed, as could a weak one to a uniform strain.", "The Debye temperature is that of a Debye spectrum with the same mean frequency, and can lie far from the usual one, which rests on the sound waves.", "The dispersion's lines are in the reciprocal axes of the conventional cell, and run from Γ up to the wave that doubles the primitive cell. A point with * is interpolated, which is least sure for the lowest branches, and can make a real mode imaginary. At ζ = 0 the longitudinal modes have their shift for that direction.", "Wavevectors q are in the reciprocal axes of the conventional cell.", "The values leave out spin–orbit coupling.", "The remaining notes are on the crystal's structure and ground state.", "r²SCAN+rVV10 puts Cu's and Ag's filled d levels too high, so such a compound's gap is typically 1 to 2 eV too narrow, and can close."], "caution": "The crystal's structure or ground state is in some doubt; see the notes after the results.", "values": {"has_imaginary_modes": false, "highest_frequency_cm-1": 328, "optical_frequencies_at_gamma_cm-1": [46, 48, 48, 50, 52, 52, 52, 61, 61, 86, 88, 88, 103, 110, 110, 111, 111, 127, 154, 155, 155, 226, 246, 293, 294, 325, 325], "highest_longitudinal_frequency_at_gamma_cm-1": 328, "frequencies_at_zone_boundary_cm-1": {"q = (0, 0, 1)": [34, 34, 39, 39, 45, 51, 51, 52, 54, 59, 77, 77, 77, 88, 88, 101, 101, 105, 112, 112, 128, 156, 156, 156, 245, 246, 287, 296, 325, 325], "q = (1/2, 1/2, 0)": [38, 39, 43, 43, 43, 48, 48, 54, 63, 63, 69, 79, 83, 88, 91, 100, 106, 111, 117, 119, 126, 148, 153, 155, 227, 266, 270, 294, 325, 326], "q = (1/2, 0, 1/2)": [38, 39, 41, 42, 52, 54, 55, 60, 61, 64, 69, 74, 79, 81, 85, 92, 102, 112, 112, 117, 128, 152, 152, 156, 229, 266, 289, 299, 316, 328]}, "dispersion_cm-1": {"(ζ, 0, 0)": {"ζ = 0": [0, 0, 0, 46, 47, 47, 50, 52, 52, 53, 61, 61, 86, 88, 89, 103, 110, 111, 111, 118, 127, 154, 155, 156, 226, 246, 293, 294, 325, 328], "ζ = 1/2*": [31, 38, 43, 47, 47, 52, 54, 55, 61, 64, 73, 74, 78, 79, 87, 95, 106, 111, 113, 115, 129, 151, 152, 156, 230, 266, 292, 294, 316, 328], "ζ = 1": [34, 34, 39, 39, 45, 51, 51, 52, 54, 59, 77, 77, 77, 88, 88, 101, 101, 105, 112, 112, 128, 156, 156, 156, 245, 246, 287, 296, 325, 325]}, "(ζ, ζ, 0)": {"ζ = 0": [0, 0, 0, 46, 47, 47, 50, 52, 52, 53, 61, 61, 86, 88, 89, 103, 110, 111, 111, 118, 127, 154, 155, 156, 226, 246, 293, 294, 325, 328], "ζ = 1/4*": [23, 26, 47, 47, 48, 49, 49, 51, 58, 61, 62, 72, 80, 86, 89, 97, 110, 110, 114, 118, 128, 151, 154, 155, 227, 261, 286, 294, 323, 326], "ζ = 1/2": [38, 39, 43, 43, 43, 48, 48, 54, 63, 63, 69, 79, 83, 88, 91, 100, 106, 111, 117, 119, 126, 148, 153, 155, 227, 266, 270, 294, 325, 326]}, "(0, 0, ζ)": {"ζ = 0": [0, 0, 0, 46, 47, 47, 50, 52, 52, 61, 61, 61, 87, 88, 88, 103, 110, 110, 111, 111, 135, 154, 155, 155, 226, 246, 293, 306, 325, 325], "ζ = 1/2*": [21, 21, 41, 46, 46, 46, 50, 50, 51, 65, 70, 70, 77, 88, 88, 104, 104, 104, 112, 112, 131, 155, 156, 156, 234, 246, 289, 304, 325, 325], "ζ = 1": [34, 34, 39, 39, 45, 51, 51, 52, 54, 59, 77, 77, 77, 88, 88, 101, 101, 105, 112, 112, 128, 156, 156, 156, 245, 246, 287, 296, 325, 325]}}, "density_of_states": {"bin_width_cm-1": 20, "percent_of_modes": [0, 6, 23, 12, 11, 14, 3, 10, 0, 0, 0, 3, 1, 3, 6, 1, 6]}, "mean_frequency_cm-1": 124, "mean_frequency_by_element_cm-1": {"Cs": 50, "Ag": 101, "Au": 111, "Cl": 155}, "debye_temperature_of_the_mean_frequency_K": 238, "widest_gap_cm-1": 69, "branch_groups": [{"branches": 21, "range_cm-1": [0, 135], "kinetic_energy_percent": {"Cl": 48, "Cs": 29, "Ag": 13, "Au": 10}}, {"branches": 3, "range_cm-1": [148, 157], "kinetic_energy_percent": {"Cl": 87, "Au": 12}}, {"branches": 4, "range_cm-1": [226, 306], "kinetic_energy_percent": {"Cl": 91}}, {"branches": 2, "range_cm-1": [316, 328], "kinetic_energy_percent": {"Cl": 79, "Au": 21}}], "zero_point_energy_meV_per_atom": 23.1, "vibrational_free_energy_meV_per_atom": {"50 K": 21, "100 K": 14, "200 K": -16, "298 K": -56, "600 K": -224, "1000 K": -506}, "vibrational_entropy_J_per_K_mol_atoms": {"50 K": 9.2, "100 K": 20.2, "200 K": 34.8, "298 K": 44.2, "600 K": 61.2, "1000 K": 73.9}, "isochoric_heat_capacity_J_per_K_mol_atoms": {"50 K": 12.8, "100 K": 18.9, "200 K": 22.8, "298 K": 23.9, "600 K": 24.7, "1000 K": 24.8}, "isochoric_specific_heat_at_298_K_J_per_g_K": 0.305, "mean_on_site_force_constant_N_per_m": {"Cs": 21, "Ag": 98, "Au": 247, "Cl": 67}, "rms_displacement_along_one_axis_at_298_K_Å": {"Cs": 0.165, "Ag": 0.126, "Au": 0.115, "Cl": 0.161}, "rms_displacement_along_one_axis_at_0_K_Å": {"Cs": 0.052, "Ag": 0.046, "Au": 0.036, "Cl": 0.066}, "rms_displacement_by_axis_at_298_K_Å": {"Cs": {"c": 0.174, "perpendicular to c": 0.16}, "Ag": {"c": 0.119, "perpendicular to c": 0.129}, "Au": {"c": 0.121, "perpendicular to c": 0.112}, "Cl": {"c": 0.17, "perpendicular to c": 0.156}}}, "structure": {"cell": {"a": 7.199, "c": 10.977}, "sites": [["Cs", "4d", 0, 0.5, 0.25], ["Ag", "2a", 0, 0, 0], ["Au", "2b", 0, 0, 0.5], ["Cl", "4e", 0, 0, 0.2188], ["Cl", "8h", 0.2698, 0.2698, 0]], "relaxed_in": "r²SCAN+rVV10", "starting_structure": "a measured one from the Crystallography Open Database"}, "ground_state": {"method": "r²SCAN+rVV10", "program": "dft", "energy_above_hull_meV_per_atom": 0, "magnetic_order": "none"}, "notes_on_the_results": {"notes": ["The zone's boundary is listed only where a wave doubles the cell. The softest mode there has 38% of its kinetic energy on Au, 30% on Cl and 27% on Ag, and moves the atoms mostly perpendicular to c. Ag moves furthest.", "The remaining notes are on the crystal's structure and ground state.", "Its volume ends 5% smaller than in the measured structure from which it began, which is beyond the usual error.", "Learned potentials relaxed some other structures of this formula and put them higher, and DFT didn't calculate them, so one may still be lower."]}, "run_times": {"this_property": ["r²SCAN+rVV10 single point (10 atoms, 6×6×6 k-mesh): 21 s on 4 vCPUs (AMD EPYC).", "r²SCAN+rVV10 single point, 31 runs: from 17 s (10 atoms, 6×6×6 k-mesh) to 52 s (20 atoms, 108 k-points) on 16 vCPUs (AMD EPYC), summing to 16 min.", "r²SCAN DFPT permittivity and Born charges with their ground state (10 atoms, 128 k-points, 432-point k-mesh for the density and further k-points of its own for the field's response): 51 s on 16 vCPUs (AMD EPYC).", "phonopy, phonon spectrum and thermal properties from given force constants (10 atoms): 2 s on 4 vCPUs (Intel Xeon).", "phonopy, phonon density of states from given force constants (10 atoms): 1 s on 4 vCPUs (Intel Xeon).", "phonopy, phonon dispersion from given force constants (10 atoms): 1 s on 4 vCPUs (Intel Xeon).", "Together these used 4.5 vCPU-hours."]}}